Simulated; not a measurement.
{"formula": "C10H20N2O2", "space_group": "P-1", "property": "Bader charges", "method": {"name": "r²SCAN+rVV10, with Bader's analysis of the density", "program": "our DFT code", "known_error": "In our tests on over 100 crystals, our DFT code's and VASP's mean charges of an element differed by 0.01 e in the median, and by about 0.3 e at most, in perchlorates, where our DFT code's match a calculation with all the electrons."}, "notes": ["Sites are numbered by element in the order of the structure's list, and are given only where an element's atoms differ by 0.05 e or more.", "A Bader charge is not an oxidation state: in a salt it's usually smaller, and in an alloy it also counts how the atoms share the space.", "Our own script averages the atoms' charges, and gives any maximum of the density on a bond between two like atoms of a non-metal or metalloid to those atoms.", "The remaining notes are on the crystal's structure and ground state.", "In a crystal of molecules, the gap in r²SCAN+rVV10 was typically 35 to 45% narrower than by G₀W₀ in our tests."], "caution": "The crystal's structure or ground state is in some doubt; see the notes after the results.", "values": {"mean_charges_e": {"C": 0.39, "H": 0.06, "O": -1.25, "N": -1.33}, "charges_of_unlike_sites_e": {"C1": 0.39, "C2": -0.02, "C3": 1.98, "C4": 0.04, "C5": -0.02, "C6": 0.02, "C7": 0.0, "C8": 0.08, "C9": 1.5, "C10": -0.03, "H1": 0.0, "H2": 0.04, "H3": -0.01, "H4": 0.0, "H5": 0.05, "H6": 0.52, "H7": 0.01, "H8": 0.0, "H9": 0.01, "H10": 0.03, "H11": -0.01, "H12": 0.51, "H13": 0.01, "H14": 0.01, "H15": 0.02, "H16": -0.01, "H17": 0.0, "H18": -0.01, "H19": 0.05, "H20": 0.0}, "mean_basin_volumes_Å3": {"C": 7.9, "H": 6.5, "O": 16.5, "N": 13.2}}, "structure": {"cell": {"a": 4.637, "b": 9.429, "c": 12.887, "alpha": 79.19, "beta": 90.67, "gamma": 82.84}, "sites": [["C", "2i", 0.0387, 0.3657, 0.1668], ["C", "2i", 0.031, 0.4491, 0.3419], ["C", "2i", 0.0776, 0.8066, 0.9431], ["C", "2i", 0.1307, 0.6216, 0.7339], ["C", "2i", 0.4716, 0.8049, 0.4496], ["C", "2i", 0.4847, 0.7881, 0.2586], ["C", "2i", 0.3552, 0.1898, 0.8453], ["C", "2i", 0.3582, 0.165, 0.6509], ["C", "2i", 0.499, 0.7463, 0.0725], ["C", "2i", 0.3116, 0.0052, 0.6774], ["H", "2i", 0.0875, 0.5459, 0.5858], ["H", "2i", 0.1046, 0.4713, 0.1319], ["H", "2i", 0.0607, 0.5603, 0.3052], ["H", "2i", 0.1754, 0.7297, 0.6952], ["H", "2i", 0.2348, 0.2872, 0.1846], ["H", "2i", 0.2085, 0.9336, 0.0433], ["H", "2i", 0.2465, 0.3891, 0.3646], ["H", "2i", 0.2581, 0.8711, 0.4396], ["H", "2i", 0.2668, 0.8501, 0.246], ["H", "2i", 0.1331, 0.2453, 0.8329], ["H", "2i", 0.1445, 0.2315, 0.637], ["H", "2i", 0.3066, 0.6094, 0.9489], ["H", "2i", 0.3411, 0.5567, 0.7583], ["H", "2i", 0.4803, 0.064, 0.3014], ["H", "2i", 0.1678, 0.9825, 0.7433], ["H", "2i", 0.2149, 0.9725, 0.6092], ["H", "2i", 0.4577, 0.6728, 0.282], ["H", "2i", 0.4366, 0.6905, 0.4697], ["H", "2i", 0.3477, 0.0738, 0.8741], ["H", "2i", 0.5859, 0.8315, 0.5166], ["O", "2i", 0.1282, 0.0982, 0.0922], ["O", "2i", 0.4195, 0.3764, 0.9436], ["N", "2i", 0.1364, 0.6798, 0.9118], ["N", "2i", 0.263, 0.8342, 0.0215]], "relaxed_in": "r²SCAN+rVV10", "starting_structure": "a measured one from the Crystallography Open Database"}, "ground_state": {"method": "r²SCAN+rVV10", "program": "our DFT code", "energy_above_hull_meV_per_atom": 69, "magnetic_order": "none"}, "notes_on_the_results": {"notes": ["The remaining notes are on the crystal's structure and ground state.", "The crystal's relaxation moved far from the starting structure.", "Its volume ends 13% smaller and its cell's a ends 10% shorter than in the measured structure from which it began. The calculation leaves out thermal and zero-point expansion."]}, "run_times": {"this_property": ["Our DFT code, r²SCAN+rVV10 single point with Bader charges (68 atoms, 96 k-points): 55 s on 16 vCPUs (Intel Xeon)."]}}